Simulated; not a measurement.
{"formula": "La2MnZnC", "space_group": "P4/mmm", "property": "altermagnetism and spin splitting", "method": {"name": "r²SCAN", "program": "dft", "known_error": "Its classing of a given order agreed with a second analysis for all 137 antiferromagnets in our tests, so it is as sure as the calculated order and structure."}, "notes": ["In the calculated order, spins are opposed in all of the Mn–Mn pairs at 3.92 Å and in none at 5.34 Å. The real crystal's pattern can be another.", "The remaining notes are on the crystal's structure and ground state.", "r²SCAN can give a metal moments that are too large, or that the real one lacks, and can choose the wrong order."], "structure": {"cell": {"a": 5.34, "c": 3.918}, "sites": [["La", "2e", 0, 0.5, 0.5], ["Mn", "1a", 0, 0, 0], ["Zn", "1c", 0.5, 0.5, 0], ["C", "1b", 0, 0, 0.5]], "relaxed_in": "r²SCAN", "starting_structure": "a calculated one from the Alexandria database"}, "values": {"is_altermagnet": false, "largest_spin_moment_within_a_sphere_μB": 2.93}, "ground_state": {"method": "r²SCAN", "program": "dft", "energy_above_hull_meV_per_atom": 23, "magnetic_order": "antiferromagnetic"}, "notes_on_the_results": {"notes": ["It isn't an altermagnet, since a translation takes one spin's atoms to the other's, which makes the two spins' bands the same at every k-point. None of the orders that were searched is one."]}}